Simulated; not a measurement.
{"formula": "Zr4PdC2", "space_group": "Cmcm", "property": "optical response and colour of a metal", "method": {"name": "r²SCAN", "program": "dft", "known_error": "In our tests on 21 metals, its reflectance near 633 nm missed the measured one by 4 percentage points in the median, but by 19 to 28 in copper, TiN and AuAl₂, and in an earlier test by 38 in VN."}, "notes": ["The spectrum is that of independent particles, without local fields or spin–orbit coupling. The free electrons' damping isn't calculated, but taken as 0.1 eV. The transitions between bands are smeared by 0.1 eV, and their lifetimes, which would smooth peaks and dips, are left out.", "A reflectance is a flat surface's at normal incidence, and the colour is that of its mirror reflection in daylight. They and ε are means over polarisations. The film is free-standing and has that mean ε, and the sunlight is AM1.5G. The sphere is far smaller than the wavelength, and a value for a range is a mean over photon energy.", "The lowest plasmon is taken as the first energy at which ε₁ rises through zero with an ε₂ under 2, or under 5 if that zero is sharp. The strongest peak of energy loss can lie far higher. Over 8 eV ε₁ often grazes zero, so the plasmon can be many eV wide, and another zero could have counted. Its energy hasn't been tested against measurement."], "values": {"unscreened_plasma_energy_of_free_electrons_eV": 2.93, "least_unscreened_plasma_energy_over_polarisations_eV": 1.62, "polarisation_of_plasmon_and_onset": "along a", "lowest_plasmon_eV": 15.51, "interband_onset_eV": null, "reflectance_percent": {"450 nm": 39, "550 nm": 43, "633 nm": 46, "650 nm": 47}, "permittivity_at_633_nm": {"ε1": 0.96, "ε2": 13}, "interband_ε2": {"0.5 eV": 55, "0.75 eV": 45, "1 eV": 34, "1.25 eV": 26, "1.5 eV": 19, "2 eV": 13, "3 eV": 12, "5 eV": 10}, "colour_CIELAB": {"L*": 71, "a*": 3, "b*": 5, "C*": 5}, "sunlight_absorbed_by_an_opaque_piece_percent": 47, "daylight_through_a_10_nm_film_percent": 35, "width_of_hyperbolic_range_eV": 0.0, "absorption_of_a_small_sphere_in_water_um2_per_um3": {"400 to 700 nm": 17, "700 to 1350 nm": 6.4}, "mean_interband_ε2_from_800_to_2500_nm": 34}, "structure": {"cell": {"a": 3.377, "b": 11.306, "c": 12.06}, "sites": [["Zr", "4a", 0, 0, 0], ["Zr", "4c", 0, 0.4291, 0.25], ["Zr", "8f", 0, 0.2654, 0.6073], ["Pd", "4c", 0, 0.1097, 0.25], ["C", "8f", 0, 0.3641, 0.0592]], "relaxed_in": "r²SCAN", "starting_structure": "a calculated one from the Alexandria database"}, "ground_state": {"method": "r²SCAN", "program": "dft", "energy_above_hull_meV_per_atom": 40, "magnetic_order": "none"}, "notes_on_the_results": {"notes": ["The free electrons' plasma energy is 2.93 eV (4.2 along a, 2.4 along b and 1.6 along c). The plasmon is given for light polarised along a, where the crystal conducts best. That polarisation's ε₁ first rises through zero at 2.21 eV, but with an ε₂ of 11 that is too damped to count as a plasmon. The lowest zero that is sharp, or has little loss, is the plasmon at 15.51 eV.", "For light polarised along a, the ε₂ of the transitions between bands is already over 1 at 0.3 eV, the lowest energy that is looked at, so no onset is given. A clear window, in which it stays under 1 just above the plasmon, is looked for only where the plasmon lies under 5 eV.", "At 633 nm, by axis, ε is −2.0 + 13i along a, 1.8 + 13i along b and 3.1 + 14i along c. Depending on the polarisation, it reflects 50% along a, 44% along b and 44% along c, a contrast of 6 points.", "The absorption of a small sphere of it in water has no strong, clear peak between 0.5 and 5 eV, but rises to 45 μm² per μm³ by 5 eV. The sphere's plasmon needs ε₁ near −3.5 and a small ε₂.", "From 0.3 eV, the lowest energy that is looked at, to 2.20 eV, ε₁ is negative for one polarisation and positive for another, and that is the widest of several such stretches. But to count as hyperbolic it has to be larger in size than ε₂ in both, and no such range is 0.05 eV wide. Within that stretch it comes nearest at 0.92 eV, where ε is −19 + 38i along a, −8.6 + 48i along b and 10 + 29i along c."]}, "run_times": {"this_property": ["r²SCAN single point with independent-particle optics (14 atoms, 324 k-points, 195 bands, k·p interpolation between the k-points): 2.5 min on 4 vCPUs (AMD EPYC)."]}}